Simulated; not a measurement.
{"formula": "ZrAsTe", "space_group": "Immm", "property": "optical response and colour of a metal", "method": {"name": "r²SCAN", "program": "dft", "known_error": "In our tests on 21 metals, its reflectance near 633 nm missed the measured one by 4 percentage points in the median, but by 19 to 28 in copper, TiN and AuAl₂, and in an earlier test by 38 in VN."}, "notes": ["The spectrum is that of independent particles, without local fields or spin–orbit coupling. The free electrons' damping isn't calculated, but taken as 0.1 eV. The transitions between bands are smeared by 0.1 eV, and their lifetimes, which would smooth peaks and dips, are left out.", "A reflectance is a flat surface's at normal incidence, and the colour is that of its mirror reflection in daylight. They and ε are means over polarisations. The film is free-standing and has that mean ε, and the sunlight is AM1.5G. The sphere is far smaller than the wavelength, and a value for a range is a mean over photon energy. The dip is the lowest clear local minimum from 390 to 750 nm, and its place is only rough."], "caution": "Some of these results are doubtful; see the notes after them.", "structure": {"cell": {"a": 3.776, "b": 5.709, "c": 13.434}, "sites": [["Zr", "4i", 0, 0, 0.375], ["As", "4g", 0, 0.2837, 0], ["Te", "4j", 0.5, 0, 0.2043]], "relaxed_in": "r²SCAN", "starting_structure": "a calculated one, made by putting other elements into a structure from the Materials Project or the Crystallography Open Database and relaxing it with the learned potential PET-OMat"}, "values": {"unscreened_plasma_energy_of_free_electrons_eV": null, "polarisation_of_plasmon_and_onset": "none, as they are those of the mean ε", "lowest_plasmon_eV": null, "interband_onset_eV": null, "reflectance_percent": {"450 nm": 41, "550 nm": 39, "633 nm": 42, "650 nm": 43}, "permittivity_at_633_nm": {"ε1": 7.6, "ε2": 13}, "dip_in_reflectance": {"wavelength_nm": 550, "reflectance_percent": 39}, "interband_ε2": {"0.5 eV": 25, "0.75 eV": 20, "1 eV": 16, "1.25 eV": 19, "1.5 eV": 16, "2 eV": 12, "3 eV": 16, "5 eV": 11}, "colour_CIELAB": {"L*": 69, "a*": 2, "b*": -2, "C*": 3}, "sunlight_absorbed_by_an_opaque_piece_percent": 55, "daylight_through_a_10_nm_film_percent": 35, "width_of_hyperbolic_range_eV": 0.0, "absorption_of_a_small_sphere_in_water_um2_per_um3": {"400 to 700 nm": 9.9, "700 to 1350 nm": 4.7}, "mean_interband_ε2_from_800_to_2500_nm": 19}, "ground_state": {"method": "r²SCAN", "program": "dft", "energy_above_hull_meV_per_atom": 0, "magnetic_order": "none"}, "notes_on_the_results": {"notes": ["In this method it is a semimetal, whose few free carriers depend on how the Fermi level is smeared. Their plasma energy comes out about 1.2 eV (1.4 along a, 1.0 along b and 1.0 along c), which is too rough to count as a value, and the plasmon gets none either.", "Up to 8 eV, the mean ε₂ of the transitions between bands has a local peak of 21 at 3.3 eV. It is already over 1 at 0.3 eV, the lowest energy that is looked at, so no onset is given.", "At 633 nm, depending on the polarisation, it reflects 43% along a, 44% along b and 38% along c, a contrast of 6 points.", "The absorption of a small sphere of it in water has no strong, clear peak between 0.5 and 5 eV, but rises to 45 μm² per μm³ by 5 eV. The sphere's plasmon needs ε₁ near −3.5 and a small ε₂.", "From 4.59 eV to 5.21 eV, ε₁ is negative for one polarisation and positive for another, and that is the widest of several such stretches. But to count as hyperbolic it has to be larger in size than ε₂ in both, and no such range is 0.05 eV wide. Within that stretch it comes nearest at 4.88 eV, where ε is 0.83 + 9.8i along a, −2.5 + 11i along b and 0.10 + 13i along c.", "The remaining notes are on the crystal's structure and ground state.", "Spin–orbit coupling takes the ground state's density of states at the Fermi level from 0.12 to 0.09 per eV per atom."]}, "run_times": {"this_property": ["r²SCAN single point with independent-particle optics (6 atoms, 480 k-points, 240-point k-mesh for the optics, 95 bands, k·p interpolation between the k-points): 52 s on 4 vCPUs (AMD EPYC)."]}}